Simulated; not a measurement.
{"formula": "LaPdCuGa2", "space_group": "I-4m2", "property": "Bader charges", "method": {"name": "r²SCAN, with Bader's analysis of the density", "program": "our DFT code", "known_error": "In our tests on over 100 crystals, our DFT code's and VASP's mean charges of an element differed by 0.01 e in the median, and by about 0.3 e at most, in perchlorates, where our DFT code's match a calculation with all the electrons."}, "notes": ["A Bader charge is not an oxidation state: in a salt it's usually smaller, and in an alloy it also counts how the atoms share the space.", "Our own script averages the atoms' charges, and gives any maximum of the density on a bond between two like atoms of a non-metal or metalloid to those atoms.", "Electrons between the atoms, as in an electride, count as an atom's unless the density has a maximum there."], "values": {"mean_charges_e": {"La": 1.58, "Pd": -0.89, "Cu": -0.38, "Ga": -0.15}, "mean_basin_volumes_Å3": {"La": 22.2, "Pd": 21.2, "Cu": 16.6, "Ga": 17.9}}, "structure": {"cell": {"a": 4.424, "c": 9.782}, "sites": [["La", "2a", 0, 0, 0], ["Pd", "2c", 0, 0.5, 0.25], ["Cu", "2d", 0, 0.5, 0.75], ["Ga", "4e", 0, 0, 0.37]], "relaxed_in": "r²SCAN", "starting_structure": "a calculated one from the Alexandria database"}, "ground_state": {"method": "r²SCAN", "program": "our DFT code", "energy_above_hull_meV_per_atom": 46, "magnetic_order": "none"}, "run_times": {"this_property": ["Our DFT code, r²SCAN single point with Bader charges (5 atoms, 972 k-points): 21 s on 4 vCPUs (AMD EPYC)."]}}